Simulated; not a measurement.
{"material": "amorphous Al₀.₈Zr₀.₂O₁.₆ on GaN", "family": "amorphous insulators on GaN and silicon carbide", "design": {"channel": "GaN", "host": "Al", "guest": "Zr", "share": 0.2, "nitrogen": 0}, "what": "one periodic stack of amorphous Al₀.₈Zr₀.₂O₁.₆ and GaN(0001), with two interfaces", "formula": "Al36Ga120Zr9H18N120O81", "method": "Quenched from the melt with the learned potential PET-MAD, and partly relaxed in r²SCAN with the channel's inner planes held. The barriers use this stack's line-up, HSE06 edges for the channel, and dielectric-dependent PBE0 edges for the vibrating glass. The channel is two mirrored halves, whose backs are capped with hydrogen and face each other across a gap.", "check_against_measurements": {"summary": "Barriers for holes were compared with 18 photoemission values from three groups, mostly of simple oxides on GaN. A change of insulator within one group's values was 0.63 eV off, against 1.03 eV for predicting no change, but among the metal oxides alone it was hardly better than predicting no change. Barriers for electrons failed the same check (1.6 eV off, no better than no change), and oxynitrides, the interface's own dipole and the other properties are unchecked.", "properties": {"barrier for holes": {"bar": "missed, with an error in a change of 0.63 eV, where 0.5 was allowed and predicting no change gives 1.03", "least_change_taken_as_resolved": "0.65 eV"}}, "failed": {"barrier for electrons": "an error in a change of 1.63 eV, against a bar of 0.50 and 1.60 for predicting no change"}}, "known_limit": "Against 12 measured cases on GaN and SiC, ten of this method's conduction edges were within about 0.8 eV, as often high as low. MgO's was about 3 eV too low, and that of an oxide of Al and Ti 1.5 eV too high. So a change in the barrier for electrons between insulators was no better than predicting none.", "caveats": ["By our own rule, a cell is partly crystallised if its cations' strongest Bragg peak is over half a perfect crystal's. Glassy ones have 0.15 to 0.4 of it, and some lie between.", "The hybrid's gaps of these glasses can miss those of real films by about 2 eV either way. Silica's is 9.9 eV against a measured 8.9 (Afanas'ev and Stesmans, 2000), and MgO's barriers on GaN are 2.3 eV for holes and 0.1 for electrons, against a measured 1.2 and 2.8 (Supardan and colleagues, 2019)."], "against_photoemission": "This very pair wasn't compared. In the check's Al₂O₃ on GaN, the insulator's conduction edge over the channel's valence edge is 0.13 eV above the median of 3 series of measurements (whose values span 0.8 eV), and the barrier for holes is within 0.1 eV of the median of 2 series of measurements (whose values span 0.8 eV). This design may miss by another amount.", "quench_ps": 13.8, "partly_crystallised": false, "strongest_bragg_peak_of_the_cations": 0.287, "barriers_ev": {"electrons": 2.434, "holes": 1.333}, "r2scan_gap_at_one_k_point_ev": 2.402, "largest_force_left_ev_angstrom": 0.048, "structure_from_learned_potential": {"lattice_angstrom": [[9.567, 5.524, 0.0], [-9.567, 5.524, 0.0], [0.0, 0.0, 45.265]], "sites_fractional": [["Ga", 0.9937, 0.4927, 0.6164], ["Ga", 0.1668, 0.8346, 0.6195], ["Ga", 0.9869, 0.997, 0.6192], ["Ga", 0.1553, 0.3276, 0.6193], ["Ga", 0.3228, 0.6634, 0.6167], ["Ga", 0.3226, 0.1591, 0.6209], ["Ga", 0.4897, 0.4908, 0.6217], ["Ga", 0.6527, 0.8196, 0.6231], ["Ga", 0.4981, 0.9992, 0.6206], ["Ga", 0.6609, 0.3369, 0.6197], ["Ga", 0.8355, 0.6633, 0.6197], ["Ga", 0.8221, 0.1636, 0.6186], ["N", 0.1581, 0.6652, 0.6044], ["N", 0.3336, 0.0012, 0.6056], ["N", 0.1581, 0.1619, 0.6062], ["N", 0.3248, 0.4954, 0.6057], ["N", 0.495, 0.8306, 0.6061], ["N", 0.4872, 0.3265, 0.6063], ["N", 0.6623, 0.658, 0.6079], ["N", 0.8167, 0.9906, 0.606], ["N", 0.6579, 0.168, 0.6058], ["N", 0.8301, 0.4984, 0.6043], ["N", 0.999, 0.8354, 0.6058], ["N", 0.9919, 0.3258, 0.604], ["Ga", 0.1657, 0.6671, 0.5616], ["Ga", 0.3341, 0.0008, 0.5626], ["Ga", 0.166, 0.166, 0.5627], ["Ga", 0.3326, 0.4989, 0.5625], ["Ga", 0.5007, 0.8339, 0.5627], ["Ga", 0.498, 0.3324, 0.563], ["Ga", 0.666, 0.6657, 0.5636], ["Ga", 0.8306, 0.9982, 0.5628], ["Ga", 0.6652, 0.167, 0.5626], ["Ga", 0.8326, 0.5, 0.5618], ["Ga", 0.0002, 0.8338, 0.5626], ["Ga", 0.9993, 0.3321, 0.5615], ["N", 0.0, 0.5, 0.5483], ["N", 0.1667, 0.8333, 0.5483], ["N", 0.0, 0.0, 0.5483], ["N", 0.1667, 0.3333, 0.5483], ["N", 0.3333, 0.6667, 0.5483], ["N", 0.3333, 0.1667, 0.5483], ["N", 0.5, 0.5, 0.5483], ["N", 0.6667, 0.8333, 0.5483], ["N", 0.5, 0.0, 0.5483], ["N", 0.6667, 0.3333, 0.5483], ["N", 0.8333, 0.6667, 0.5483], ["N", 0.8333, 0.1667, 0.5483], ["Ga", 0.0, 0.5, 0.5051], ["Ga", 0.1667, 0.8333, 0.5051], ["Ga", 0.0, 0.0, 0.5051], ["Ga", 0.1667, 0.3333, 0.5051], ["Ga", 0.3333, 0.6667, 0.5051], ["Ga", 0.3333, 0.1667, 0.5051], ["Ga", 0.5, 0.5, 0.5051], ["Ga", 0.6667, 0.8333, 0.5051], ["Ga", 0.5, 0.0, 0.5051], ["Ga", 0.6667, 0.3333, 0.5051], ["Ga", 0.8333, 0.6667, 0.5051], ["Ga", 0.8333, 0.1667, 0.5051], ["N", 0.1667, 0.6667, 0.491], ["N", 0.3333, 1.0, 0.491], ["N", 0.1667, 0.1667, 0.491], ["N", 0.3333, 0.5, 0.491], ["N", 0.5, 0.8333, 0.491], ["N", 0.5, 0.3333, 0.491], ["N", 0.6667, 0.6667, 0.491], ["N", 0.8333, 1.0, 0.491], ["N", 0.6667, 0.1667, 0.491], ["N", 0.8333, 0.5, 0.491], ["N", 0.0, 0.8333, 0.491], ["N", 1.0, 0.3333, 0.491], ["Ga", 0.1667, 0.6667, 0.4477], ["Ga", 0.3333, 1.0, 0.4477], ["Ga", 0.1667, 0.1667, 0.4477], ["Ga", 0.3333, 0.5, 0.4477], ["Ga", 0.5, 0.8333, 0.4477], ["Ga", 0.5, 0.3333, 0.4477], ["Ga", 0.6667, 0.6667, 0.4477], ["Ga", 0.8333, 1.0, 0.4477], ["Ga", 0.6667, 0.1667, 0.4477], ["Ga", 0.8333, 0.5, 0.4477], ["Ga", 0.0, 0.8333, 0.4477], ["Ga", 1.0, 0.3333, 0.4477], ["N", 0.0, 0.5, 0.4336], ["N", 0.1667, 0.8333, 0.4336], ["N", 0.0, 0.0, 0.4336], ["N", 0.1667, 0.3333, 0.4336], ["N", 0.3333, 0.6667, 0.4336], ["N", 0.3333, 0.1667, 0.4336], ["N", 0.5, 0.5, 0.4336], ["N", 0.6667, 0.8333, 0.4336], ["N", 0.5, 0.0, 0.4336], ["N", 0.6667, 0.3333, 0.4336], ["N", 0.8333, 0.6667, 0.4336], ["N", 0.8333, 0.1667, 0.4336], ["Ga", 0.0, 0.5, 0.3903], ["Ga", 0.1667, 0.8333, 0.3903], ["Ga", 0.0, 0.0, 0.3903], ["Ga", 0.1667, 0.3333, 0.3903], ["Ga", 0.3333, 0.6667, 0.3903], ["Ga", 0.3333, 0.1667, 0.3903], ["Ga", 0.5, 0.5, 0.3903], ["Ga", 0.6667, 0.8333, 0.3903], ["Ga", 0.5, 0.0, 0.3903], ["Ga", 0.6667, 0.3333, 0.3903], ["Ga", 0.8333, 0.6667, 0.3903], ["Ga", 0.8333, 0.1667, 0.3903], ["N", 0.1667, 0.6667, 0.3762], ["N", 0.3333, 1.0, 0.3762], ["N", 0.1667, 0.1667, 0.3762], ["N", 0.3333, 0.5, 0.3762], ["N", 0.5, 0.8333, 0.3762], ["N", 0.5, 0.3333, 0.3762], ["N", 0.6667, 0.6667, 0.3762], ["N", 0.8333, 1.0, 0.3762], ["N", 0.6667, 0.1667, 0.3762], ["N", 0.8333, 0.5, 0.3762], ["N", 0.0, 0.8333, 0.3762], ["N", 1.0, 0.3333, 0.3762], ["H", 0.3333, 1.0, 0.3537], ["H", 0.1667, 0.1667, 0.3537], ["H", 0.3333, 0.5, 0.3537], ["H", 0.5, 0.8333, 0.3537], ["H", 0.6667, 0.6667, 0.3537], ["H", 0.6667, 0.1667, 0.3537], ["H", 0.8333, 0.5, 0.3537], ["H", 0.0, 0.8333, 0.3537], ["H", 1.0, 0.3333, 0.3537], ["Ga", 0.009, 0.5048, 0.0001], ["Ga", 0.1721, 0.8341, 0.0006], ["Ga", 0.0088, 0.9974, 0.9998], ["Ga", 0.18, 0.3326, 1.0], ["Ga", 0.3373, 0.6675, 0.9999], ["Ga", 0.3421, 0.1651, 0.0042], ["Ga", 0.5075, 0.5046, 0.0013], ["Ga", 0.6783, 0.8362, 0.9971], ["Ga", 0.5053, 0.9976, 0.0006], ["Ga", 0.6726, 0.3326, 0.9999], ["Ga", 0.8385, 0.6673, 0.0009], ["Ga", 0.8479, 0.1704, 0.9979], ["N", 0.1717, 0.6689, 0.015], ["N", 0.3398, 0.9973, 0.0159], ["N", 0.1715, 0.1637, 0.0152], ["N", 0.3374, 0.5026, 0.0147], ["N", 0.5095, 0.8314, 0.013], ["N", 0.5088, 0.3351, 0.0154], ["N", 0.6745, 0.6721, 0.0141], ["N", 0.8422, 0.0016, 0.0132], ["N", 0.6763, 0.1659, 0.0129], ["N", 0.839, 0.4998, 0.014], ["N", 0.0052, 0.8311, 0.0151], ["N", 0.0114, 0.3373, 0.0127], ["Ga", 0.1672, 0.6671, 0.0576], ["Ga", 0.3339, 0.9989, 0.0582], ["Ga", 0.1663, 0.166, 0.0579], ["Ga", 0.3334, 0.5004, 0.0574], ["Ga", 0.5017, 0.8327, 0.0567], ["Ga", 0.5018, 0.3341, 0.0579], ["Ga", 0.6678, 0.6683, 0.0572], ["Ga", 0.8341, 0.9999, 0.0565], ["Ga", 0.6683, 0.1666, 0.0566], ["Ga", 0.834, 0.5, 0.0572], ["Ga", 0.0008, 0.8332, 0.0576], ["Ga", 0.0013, 0.3337, 0.0566], ["N", 0.0, 0.5, 0.0715], ["N", 0.1667, 0.8333, 0.0715], ["N", 0.0, 0.0, 0.0715], ["N", 0.1667, 0.3333, 0.0715], ["N", 0.3333, 0.6667, 0.0715], ["N", 0.3333, 0.1667, 0.0715], ["N", 0.5, 0.5, 0.0715], ["N", 0.6667, 0.8333, 0.0715], ["N", 0.5, 0.0, 0.0715], ["N", 0.6667, 0.3333, 0.0715], ["N", 0.8333, 0.6667, 0.0715], ["N", 0.8333, 0.1667, 0.0715], ["Ga", 0.0, 0.5, 0.1148], ["Ga", 0.1667, 0.8333, 0.1148], ["Ga", 0.0, 0.0, 0.1148], ["Ga", 0.1667, 0.3333, 0.1148], ["Ga", 0.3333, 0.6667, 0.1148], ["Ga", 0.3333, 0.1667, 0.1148], ["Ga", 0.5, 0.5, 0.1148], ["Ga", 0.6667, 0.8333, 0.1148], ["Ga", 0.5, 0.0, 0.1148], ["Ga", 0.6667, 0.3333, 0.1148], ["Ga", 0.8333, 0.6667, 0.1148], ["Ga", 0.8333, 0.1667, 0.1148], ["N", 0.1667, 0.6667, 0.1289], ["N", 0.3333, 1.0, 0.1289], ["N", 0.1667, 0.1667, 0.1289], ["N", 0.3333, 0.5, 0.1289], ["N", 0.5, 0.8333, 0.1289], ["N", 0.5, 0.3333, 0.1289], ["N", 0.6667, 0.6667, 0.1289], ["N", 0.8333, 1.0, 0.1289], ["N", 0.6667, 0.1667, 0.1289], ["N", 0.8333, 0.5, 0.1289], ["N", 0.0, 0.8333, 0.1289], ["N", 1.0, 0.3333, 0.1289], ["Ga", 0.1667, 0.6667, 0.1721], ["Ga", 0.3333, 1.0, 0.1721], ["Ga", 0.1667, 0.1667, 0.1721], ["Ga", 0.3333, 0.5, 0.1721], ["Ga", 0.5, 0.8333, 0.1721], ["Ga", 0.5, 0.3333, 0.1721], ["Ga", 0.6667, 0.6667, 0.1721], ["Ga", 0.8333, 1.0, 0.1721], ["Ga", 0.6667, 0.1667, 0.1721], ["Ga", 0.8333, 0.5, 0.1721], ["Ga", 0.0, 0.8333, 0.1721], ["Ga", 1.0, 0.3333, 0.1721], ["N", 0.0, 0.5, 0.1863], ["N", 0.1667, 0.8333, 0.1863], ["N", 0.0, 0.0, 0.1863], ["N", 0.1667, 0.3333, 0.1863], ["N", 0.3333, 0.6667, 0.1863], ["N", 0.3333, 0.1667, 0.1863], ["N", 0.5, 0.5, 0.1863], ["N", 0.6667, 0.8333, 0.1863], ["N", 0.5, 0.0, 0.1863], ["N", 0.6667, 0.3333, 0.1863], ["N", 0.8333, 0.6667, 0.1863], ["N", 0.8333, 0.1667, 0.1863], ["Ga", 0.0, 0.5, 0.2295], ["Ga", 0.1667, 0.8333, 0.2295], ["Ga", 0.0, 0.0, 0.2295], ["Ga", 0.1667, 0.3333, 0.2295], ["Ga", 0.3333, 0.6667, 0.2295], ["Ga", 0.3333, 0.1667, 0.2295], ["Ga", 0.5, 0.5, 0.2295], ["Ga", 0.6667, 0.8333, 0.2295], ["Ga", 0.5, 0.0, 0.2295], ["Ga", 0.6667, 0.3333, 0.2295], ["Ga", 0.8333, 0.6667, 0.2295], ["Ga", 0.8333, 0.1667, 0.2295], ["N", 0.1667, 0.6667, 0.2437], ["N", 0.3333, 1.0, 0.2437], ["N", 0.1667, 0.1667, 0.2437], ["N", 0.3333, 0.5, 0.2437], ["N", 0.5, 0.8333, 0.2437], ["N", 0.5, 0.3333, 0.2437], ["N", 0.6667, 0.6667, 0.2437], ["N", 0.8333, 1.0, 0.2437], ["N", 0.6667, 0.1667, 0.2437], ["N", 0.8333, 0.5, 0.2437], ["N", 0.0, 0.8333, 0.2437], ["N", 1.0, 0.3333, 0.2437], ["H", 0.3333, 1.0, 0.2662], ["H", 0.1667, 0.1667, 0.2662], ["H", 0.3333, 0.5, 0.2662], ["H", 0.5, 0.8333, 0.2662], ["H", 0.6667, 0.6667, 0.2662], ["H", 0.6667, 0.1667, 0.2662], ["H", 0.8333, 0.5, 0.2662], ["H", 0.0, 0.8333, 0.2662], ["H", 1.0, 0.3333, 0.2662], ["Al", 0.6525, 0.8318, 0.7007], ["O", 0.0168, 0.6943, 0.7513], ["O", 0.1972, 0.8615, 0.9598], ["O", 0.0913, 0.6079, 0.7014], ["Al", 0.9158, 0.8396, 0.6804], ["O", 0.1095, 0.6872, 0.8043], ["O", 0.8021, 0.3807, 0.7593], ["O", 0.1817, 0.1226, 0.9176], ["O", 0.3544, 0.0009, 0.9178], ["O", 0.956, 0.6662, 0.8535], ["Zr", 0.5539, 0.1658, 0.9281], ["Al", 0.2328, 0.9872, 0.688], ["O", 0.6519, 0.4066, 0.805], ["O", 0.0956, 0.2244, 0.8793], ["Al", 0.8718, 0.8289, 0.9408], ["O", 0.0994, 0.451, 0.7658], ["Al", 0.6727, 0.1871, 0.7415], ["O", 0.3071, 0.6644, 0.6579], ["Al", 0.1028, 0.4552, 0.6844], ["O", 0.2223, 0.8642, 0.6588], ["O", 0.5088, 0.985, 0.6629], ["O", 0.8479, 0.509, 0.9084], ["O", 0.1374, 0.426, 0.9178], ["Al", 0.67, 0.5719, 0.798], ["O", 0.9451, 0.9881, 0.6595], ["Al", 0.7677, 0.0231, 0.9348], ["O", 0.9083, 0.6981, 0.6596], ["O", 0.1636, 0.0015, 0.793], ["O", 0.325, 0.6259, 0.8067], ["O", 0.2146, 0.3066, 0.9605], ["Al", 0.4177, 0.2351, 0.7423], ["O", 0.399, 0.8479, 0.8538], ["Al", 0.5103, 0.2248, 0.7973], ["O", 0.2561, 0.7206, 0.9104], ["Zr", 0.022, 0.8121, 0.7923], ["Al", 0.2961, 0.6878, 0.8744], ["O", 0.2896, 0.143, 0.6632], ["O", 0.7707, 0.0124, 0.6984], ["O", 0.8991, 0.0257, 0.9124], ["Al", 0.2094, 0.1822, 0.7932], ["O", 0.9067, 0.7972, 0.9037], ["O", 0.0618, 0.9088, 0.7033], ["O", 0.6685, 0.4031, 0.6565], ["Al", 0.5455, 0.5846, 0.8573], ["O", 0.9226, 0.4169, 0.8209], ["O", 0.6554, 0.177, 0.8047], ["Al", 0.0775, 0.0365, 0.7336], ["O", 0.4872, 0.3246, 0.9197], ["O", 0.2913, 0.7292, 0.7524], ["O", 0.8898, 0.166, 0.9579], ["Al", 0.9368, 0.1446, 0.6803], ["O", 0.1885, 0.2843, 0.8195], ["Al", 0.8498, 0.6298, 0.8841], ["O", 0.6566, 0.7731, 0.8558], ["O", 0.2668, 0.1217, 0.7218], ["Al", 0.4837, 0.8416, 0.7448], ["O", 0.0272, 0.9647, 0.9597], ["Al", 0.1684, 0.7357, 0.729], ["Zr", 0.2814, 0.2974, 0.6893], ["Al", 0.1628, 0.5729, 0.9358], ["O", 0.5439, 0.593, 0.8164], ["O", 0.8076, 0.5188, 0.7069], ["O", 0.7003, 0.3407, 0.959], ["O", 0.4925, 0.9839, 0.9603], ["Al", 0.7703, 0.7712, 0.7444], ["O", 0.3063, 0.6834, 0.9603], ["Al", 0.1995, 0.6156, 0.7828], ["O", 0.4041, 0.1277, 0.8263], ["O", 0.7761, 0.7695, 0.705], ["O", 0.1149, 0.3027, 0.6604], ["O", 0.941, 0.8935, 0.7559], ["Al", 0.4168, 0.615, 0.6776], ["O", 0.4961, 0.4939, 0.9624], ["Al", 0.5317, 0.3614, 0.8829], ["O", 0.9695, 0.3139, 0.7056], ["Zr", 0.0034, 0.2732, 0.7473], ["O", 0.5994, 0.7546, 0.6628], ["O", 0.3551, 0.1643, 0.9633], ["O", 0.5291, 0.1869, 0.7585], ["Zr", 0.0369, 0.0009, 0.8808], ["O", 0.545, 0.2063, 0.881], ["O", 0.8402, 0.6645, 0.9594], ["Al", 0.0274, 0.5754, 0.8372], ["O", 0.191, 0.9681, 0.8696], ["Al", 0.6442, 0.3761, 0.6935], ["O", 0.5717, 0.0094, 0.7265], ["O", 0.2919, 0.8876, 0.7093], ["Al", 0.6833, 0.0439, 0.7909], ["O", 0.6252, 0.7954, 0.7423], ["O", 0.399, 0.6112, 0.8655], ["O", 0.1477, 0.5482, 0.8579], ["Al", 0.2146, 0.0186, 0.9424], ["O", 0.4881, 0.353, 0.7116], ["O", 0.5165, 0.8951, 0.7838], ["Al", 0.94, 0.5758, 0.6794], ["O", 0.8077, 0.1662, 0.6586], ["O", 0.7228, 0.9426, 0.8131], ["Al", 0.3558, 0.8301, 0.6781], ["Al", 0.7967, 0.8576, 0.8314], ["O", 0.6649, 0.5377, 0.8741], ["O", 0.0662, 0.1575, 0.7079], ["Al", 0.3851, 0.3321, 0.948], ["Al", 0.8462, 0.5446, 0.7448], ["O", 0.4095, 0.3928, 0.8639], ["Zr", 0.4981, 0.7709, 0.8226], ["O", 0.456, 0.7651, 0.703], ["O", 0.3817, 0.2701, 0.7784], ["O", 0.6682, 0.0833, 0.9174], ["Zr", 0.3832, 0.0271, 0.8622], ["O", 0.9902, 0.4783, 0.6569], ["O", 0.2686, 0.476, 0.7002], ["O", 0.7317, 0.8637, 0.9555], ["O", 0.7978, 0.1452, 0.7612], ["O", 0.9664, 0.9658, 0.8409], ["Al", 0.3372, 0.8513, 0.9409], ["Al", 0.842, 0.5078, 0.9454], ["Zr", 0.0684, 0.2262, 0.9263], ["O", 0.8205, 0.7364, 0.8084], ["O", 0.673, 0.239, 0.7037], ["O", 0.1045, 0.1711, 0.762], ["O", 0.4258, 0.4673, 0.6613], ["Al", 0.6601, 0.0843, 0.6871], ["Al", 0.7822, 0.3544, 0.7993], ["O", 0.7314, 0.604, 0.7595], ["Zr", 0.2213, 0.3903, 0.8547], ["O", 0.0084, 0.528, 0.9586]]}, "structure_after_r2scan": {"lattice_angstrom": [[9.567, 5.524, 0.0], [-9.567, 5.524, 0.0], [0.0, 0.0, 45.265]], "sites_fractional": [["Ga", 0.9934, 0.494, 0.6168], ["Ga", 0.1664, 0.8359, 0.6198], ["Ga", 0.9864, 0.998, 0.6192], ["Ga", 0.1549, 0.3287, 0.6195], ["Ga", 0.3228, 0.6649, 0.6169], ["Ga", 0.3223, 0.1602, 0.6212], ["Ga", 0.4895, 0.4921, 0.6221], ["Ga", 0.6525, 0.8213, 0.6231], ["Ga", 0.498, 0.0004, 0.6206], ["Ga", 0.66, 0.3383, 0.6199], ["Ga", 0.835, 0.6646, 0.6199], ["Ga", 0.8222, 0.1653, 0.6187], ["N", 0.1578, 0.6665, 0.6045], ["N", 0.3334, 0.0023, 0.6057], ["N", 0.1579, 0.1629, 0.6063], ["N", 0.3246, 0.4968, 0.6058], ["N", 0.4948, 0.832, 0.606], ["N", 0.4866, 0.3278, 0.6063], ["N", 0.662, 0.6595, 0.608], ["N", 0.8165, 0.9923, 0.6059], ["N", 0.6577, 0.1695, 0.6059], ["N", 0.8297, 0.4997, 0.6045], ["N", 0.9986, 0.8364, 0.6059], ["N", 0.9918, 0.3276, 0.604], ["Ga", 0.1655, 0.6672, 0.5618], ["Ga", 0.3342, 0.0011, 0.5627], ["Ga", 0.166, 0.1662, 0.5629], ["Ga", 0.3324, 0.4991, 0.5627], ["Ga", 0.5007, 0.8341, 0.5628], ["Ga", 0.4977, 0.3325, 0.5631], ["Ga", 0.6659, 0.6658, 0.5637], ["Ga", 0.8304, 0.9984, 0.5629], ["Ga", 0.6651, 0.1672, 0.5627], ["Ga", 0.8327, 0.5002, 0.562], ["Ga", 0.0003, 0.834, 0.5627], ["Ga", 0.9994, 0.3323, 0.5617], ["N", 0.0, 0.5, 0.5483], ["N", 0.1667, 0.8333, 0.5483], ["N", 0.0, 0.0, 0.5483], ["N", 0.1667, 0.3333, 0.5483], ["N", 0.3333, 0.6667, 0.5483], ["N", 0.3333, 0.1667, 0.5483], ["N", 0.5, 0.5, 0.5483], ["N", 0.6667, 0.8333, 0.5483], ["N", 0.5, 0.0, 0.5483], ["N", 0.6667, 0.3333, 0.5483], ["N", 0.8333, 0.6667, 0.5483], ["N", 0.8333, 0.1667, 0.5483], ["Ga", 0.0, 0.5, 0.5051], ["Ga", 0.1667, 0.8333, 0.5051], ["Ga", 0.0, 0.0, 0.5051], ["Ga", 0.1667, 0.3333, 0.5051], ["Ga", 0.3333, 0.6667, 0.5051], ["Ga", 0.3333, 0.1667, 0.5051], ["Ga", 0.5, 0.5, 0.5051], ["Ga", 0.6667, 0.8333, 0.5051], ["Ga", 0.5, 0.0, 0.5051], ["Ga", 0.6667, 0.3333, 0.5051], ["Ga", 0.8333, 0.6667, 0.5051], ["Ga", 0.8333, 0.1667, 0.5051], ["N", 0.1667, 0.6667, 0.491], ["N", 0.3333, 1.0, 0.491], ["N", 0.1667, 0.1667, 0.491], ["N", 0.3333, 0.5, 0.491], ["N", 0.5, 0.8333, 0.491], ["N", 0.5, 0.3333, 0.491], ["N", 0.6667, 0.6667, 0.491], ["N", 0.8333, 1.0, 0.491], ["N", 0.6667, 0.1667, 0.491], ["N", 0.8333, 0.5, 0.491], ["N", 0.0, 0.8333, 0.491], ["N", 1.0, 0.3333, 0.491], ["Ga", 0.1667, 0.6667, 0.4477], ["Ga", 0.3333, 1.0, 0.4477], ["Ga", 0.1667, 0.1667, 0.4477], ["Ga", 0.3333, 0.5, 0.4477], ["Ga", 0.5, 0.8333, 0.4477], ["Ga", 0.5, 0.3333, 0.4477], ["Ga", 0.6667, 0.6667, 0.4477], ["Ga", 0.8333, 1.0, 0.4477], ["Ga", 0.6667, 0.1667, 0.4477], ["Ga", 0.8333, 0.5, 0.4477], ["Ga", 0.0, 0.8333, 0.4477], ["Ga", 1.0, 0.3333, 0.4477], ["N", 0.0, 0.5, 0.4336], ["N", 0.1667, 0.8333, 0.4336], ["N", 0.0, 0.0, 0.4336], ["N", 0.1667, 0.3333, 0.4336], ["N", 0.3333, 0.6667, 0.4336], ["N", 0.3333, 0.1667, 0.4336], ["N", 0.5, 0.5, 0.4336], ["N", 0.6667, 0.8333, 0.4336], ["N", 0.5, 0.0, 0.4336], ["N", 0.6667, 0.3333, 0.4336], ["N", 0.8333, 0.6667, 0.4336], ["N", 0.8333, 0.1667, 0.4336], ["Ga", 0.0, 0.5, 0.3903], ["Ga", 0.1667, 0.8333, 0.3903], ["Ga", 0.0, 0.0, 0.3903], ["Ga", 0.1667, 0.3333, 0.3903], ["Ga", 0.3333, 0.6667, 0.3903], ["Ga", 0.3333, 0.1667, 0.3903], ["Ga", 0.5, 0.5, 0.3903], ["Ga", 0.6667, 0.8333, 0.3903], ["Ga", 0.5, 0.0, 0.3903], ["Ga", 0.6667, 0.3333, 0.3903], ["Ga", 0.8333, 0.6667, 0.3903], ["Ga", 0.8333, 0.1667, 0.3903], ["N", 0.1667, 0.6667, 0.3762], ["N", 0.3333, 1.0, 0.3762], ["N", 0.1667, 0.1667, 0.3762], ["N", 0.3333, 0.5, 0.3762], ["N", 0.5, 0.8333, 0.3762], ["N", 0.5, 0.3333, 0.3762], ["N", 0.6667, 0.6667, 0.3762], ["N", 0.8333, 1.0, 0.3762], ["N", 0.6667, 0.1667, 0.3762], ["N", 0.8333, 0.5, 0.3762], ["N", 0.0, 0.8333, 0.3762], ["N", 1.0, 0.3333, 0.3762], ["H", 0.3333, 1.0, 0.3537], ["H", 0.1667, 0.1667, 0.3537], ["H", 0.3333, 0.5, 0.3537], ["H", 0.5, 0.8333, 0.3537], ["H", 0.6667, 0.6667, 0.3537], ["H", 0.6667, 0.1667, 0.3537], ["H", 0.8333, 0.5, 0.3537], ["H", 0.0, 0.8333, 0.3537], ["H", 1.0, 0.3333, 0.3537], ["Ga", 0.0092, 0.5066, 0.0001], ["Ga", 0.1724, 0.8359, 0.0004], ["Ga", 0.0087, 0.9989, 0.9996], ["Ga", 0.1799, 0.3343, 0.9998], ["Ga", 0.3375, 0.6696, 0.9996], ["Ga", 0.3423, 0.1666, 0.0039], ["Ga", 0.5076, 0.5062, 0.0011], ["Ga", 0.6789, 0.8383, 0.9971], ["Ga", 0.5056, 0.9996, 0.0003], ["Ga", 0.6729, 0.3341, 0.9997], ["Ga", 0.8387, 0.6689, 0.0009], ["Ga", 0.8484, 0.172, 0.998], ["N", 0.1722, 0.6709, 0.0149], ["N", 0.3403, 0.9991, 0.0157], ["N", 0.1719, 0.1652, 0.015], ["N", 0.3377, 0.5044, 0.0145], ["N", 0.5099, 0.8334, 0.0127], ["N", 0.5092, 0.3366, 0.0152], ["N", 0.6749, 0.6738, 0.014], ["N", 0.8427, 0.0032, 0.0133], ["N", 0.6768, 0.1676, 0.0127], ["N", 0.8392, 0.5014, 0.0139], ["N", 0.0057, 0.8327, 0.0149], ["N", 0.0118, 0.3391, 0.0126], ["Ga", 0.1673, 0.6674, 0.0575], ["Ga", 0.3339, 0.9991, 0.0581], ["Ga", 0.1663, 0.1661, 0.0577], ["Ga", 0.3333, 0.5007, 0.0573], ["Ga", 0.5017, 0.8329, 0.0565], ["Ga", 0.5018, 0.3343, 0.0578], ["Ga", 0.6678, 0.6685, 0.0571], ["Ga", 0.8342, 0.0001, 0.0565], ["Ga", 0.6682, 0.1668, 0.0565], ["Ga", 0.834, 0.5002, 0.0572], ["Ga", 0.0009, 0.8334, 0.0575], ["Ga", 0.0016, 0.334, 0.0566], ["N", 0.0, 0.5, 0.0715], ["N", 0.1667, 0.8333, 0.0715], ["N", 0.0, 0.0, 0.0715], ["N", 0.1667, 0.3333, 0.0715], ["N", 0.3333, 0.6667, 0.0715], ["N", 0.3333, 0.1667, 0.0715], ["N", 0.5, 0.5, 0.0715], ["N", 0.6667, 0.8333, 0.0715], ["N", 0.5, 0.0, 0.0715], ["N", 0.6667, 0.3333, 0.0715], ["N", 0.8333, 0.6667, 0.0715], ["N", 0.8333, 0.1667, 0.0715], ["Ga", 0.0, 0.5, 0.1148], ["Ga", 0.1667, 0.8333, 0.1148], ["Ga", 0.0, 0.0, 0.1148], ["Ga", 0.1667, 0.3333, 0.1148], ["Ga", 0.3333, 0.6667, 0.1148], ["Ga", 0.3333, 0.1667, 0.1148], ["Ga", 0.5, 0.5, 0.1148], ["Ga", 0.6667, 0.8333, 0.1148], ["Ga", 0.5, 0.0, 0.1148], ["Ga", 0.6667, 0.3333, 0.1148], ["Ga", 0.8333, 0.6667, 0.1148], ["Ga", 0.8333, 0.1667, 0.1148], ["N", 0.1667, 0.6667, 0.1289], ["N", 0.3333, 1.0, 0.1289], ["N", 0.1667, 0.1667, 0.1289], ["N", 0.3333, 0.5, 0.1289], ["N", 0.5, 0.8333, 0.1289], ["N", 0.5, 0.3333, 0.1289], ["N", 0.6667, 0.6667, 0.1289], ["N", 0.8333, 1.0, 0.1289], ["N", 0.6667, 0.1667, 0.1289], ["N", 0.8333, 0.5, 0.1289], ["N", 0.0, 0.8333, 0.1289], ["N", 1.0, 0.3333, 0.1289], ["Ga", 0.1667, 0.6667, 0.1721], ["Ga", 0.3333, 1.0, 0.1721], ["Ga", 0.1667, 0.1667, 0.1721], ["Ga", 0.3333, 0.5, 0.1721], ["Ga", 0.5, 0.8333, 0.1721], ["Ga", 0.5, 0.3333, 0.1721], ["Ga", 0.6667, 0.6667, 0.1721], ["Ga", 0.8333, 1.0, 0.1721], ["Ga", 0.6667, 0.1667, 0.1721], ["Ga", 0.8333, 0.5, 0.1721], ["Ga", 0.0, 0.8333, 0.1721], ["Ga", 1.0, 0.3333, 0.1721], ["N", 0.0, 0.5, 0.1863], ["N", 0.1667, 0.8333, 0.1863], ["N", 0.0, 0.0, 0.1863], ["N", 0.1667, 0.3333, 0.1863], ["N", 0.3333, 0.6667, 0.1863], ["N", 0.3333, 0.1667, 0.1863], ["N", 0.5, 0.5, 0.1863], ["N", 0.6667, 0.8333, 0.1863], ["N", 0.5, 0.0, 0.1863], ["N", 0.6667, 0.3333, 0.1863], ["N", 0.8333, 0.6667, 0.1863], ["N", 0.8333, 0.1667, 0.1863], ["Ga", 0.0, 0.5, 0.2295], ["Ga", 0.1667, 0.8333, 0.2295], ["Ga", 0.0, 0.0, 0.2295], ["Ga", 0.1667, 0.3333, 0.2295], ["Ga", 0.3333, 0.6667, 0.2295], ["Ga", 0.3333, 0.1667, 0.2295], ["Ga", 0.5, 0.5, 0.2295], ["Ga", 0.6667, 0.8333, 0.2295], ["Ga", 0.5, 0.0, 0.2295], ["Ga", 0.6667, 0.3333, 0.2295], ["Ga", 0.8333, 0.6667, 0.2295], ["Ga", 0.8333, 0.1667, 0.2295], ["N", 0.1667, 0.6667, 0.2437], ["N", 0.3333, 1.0, 0.2437], ["N", 0.1667, 0.1667, 0.2437], ["N", 0.3333, 0.5, 0.2437], ["N", 0.5, 0.8333, 0.2437], ["N", 0.5, 0.3333, 0.2437], ["N", 0.6667, 0.6667, 0.2437], ["N", 0.8333, 1.0, 0.2437], ["N", 0.6667, 0.1667, 0.2437], ["N", 0.8333, 0.5, 0.2437], ["N", 0.0, 0.8333, 0.2437], ["N", 1.0, 0.3333, 0.2437], ["H", 0.3333, 1.0, 0.2662], ["H", 0.1667, 0.1667, 0.2662], ["H", 0.3333, 0.5, 0.2662], ["H", 0.5, 0.8333, 0.2662], ["H", 0.6667, 0.6667, 0.2662], ["H", 0.6667, 0.1667, 0.2662], ["H", 0.8333, 0.5, 0.2662], ["H", 0.0, 0.8333, 0.2662], ["H", 1.0, 0.3333, 0.2662], ["Al", 0.65, 0.8338, 0.7009], ["O", 0.0146, 0.6965, 0.7516], ["O", 0.1974, 0.8662, 0.9596], ["O", 0.0882, 0.6083, 0.702], ["Al", 0.9135, 0.8408, 0.6806], ["O", 0.1092, 0.6924, 0.8046], ["O", 0.8009, 0.3825, 0.7592], ["O", 0.1793, 0.1263, 0.9175], ["O", 0.3537, 0.0054, 0.9174], ["O", 0.9531, 0.6696, 0.8534], ["Zr", 0.5537, 0.1711, 0.9279], ["Al", 0.2305, 0.9887, 0.6885], ["O", 0.6499, 0.4087, 0.8045], ["O", 0.0966, 0.2302, 0.879], ["Al", 0.8706, 0.8302, 0.941], ["O", 0.0981, 0.4566, 0.7658], ["Al", 0.669, 0.1877, 0.7414], ["O", 0.3068, 0.6684, 0.6579], ["Al", 0.0989, 0.4553, 0.6851], ["O", 0.2214, 0.8668, 0.6589], ["O", 0.5085, 0.987, 0.6628], ["O", 0.8508, 0.5161, 0.9083], ["O", 0.1362, 0.4323, 0.9177], ["Al", 0.667, 0.5737, 0.7979], ["O", 0.9423, 0.9875, 0.6593], ["Al", 0.7678, 0.0285, 0.9346], ["O", 0.9068, 0.6994, 0.6598], ["O", 0.1626, 0.0049, 0.7918], ["O", 0.322, 0.6267, 0.8074], ["O", 0.2141, 0.3107, 0.9602], ["Al", 0.415, 0.237, 0.7427], ["O", 0.3967, 0.8505, 0.8538], ["Al", 0.5074, 0.2264, 0.7975], ["O", 0.2549, 0.7256, 0.9102], ["Zr", 0.0201, 0.816, 0.7927], ["Al", 0.2943, 0.6909, 0.8744], ["O", 0.2883, 0.1449, 0.6634], ["O", 0.7695, 0.0145, 0.6981], ["O", 0.8986, 0.0348, 0.9117], ["Al", 0.2063, 0.185, 0.793], ["O", 0.9045, 0.8023, 0.9036], ["O", 0.0592, 0.9097, 0.7036], ["O", 0.6648, 0.4036, 0.6566], ["Al", 0.544, 0.588, 0.8572], ["O", 0.9215, 0.4222, 0.8205], ["O", 0.6533, 0.1794, 0.8048], ["Al", 0.0747, 0.0379, 0.734], ["O", 0.4852, 0.3284, 0.9193], ["O", 0.2901, 0.7317, 0.7527], ["O", 0.8897, 0.17, 0.9579], ["Al", 0.9357, 0.1465, 0.6805], ["O", 0.1842, 0.2863, 0.8192], ["Al", 0.8485, 0.635, 0.8841], ["O", 0.6544, 0.7762, 0.8555], ["O", 0.2643, 0.1226, 0.7222], ["Al", 0.4816, 0.8439, 0.7449], ["O", 0.026, 0.9669, 0.9595], ["Al", 0.1661, 0.7372, 0.7295], ["Zr", 0.2774, 0.2972, 0.6898], ["Al", 0.1617, 0.5791, 0.9358], ["O", 0.5416, 0.5959, 0.8162], ["O", 0.8052, 0.5211, 0.7071], ["O", 0.6994, 0.3445, 0.9587], ["O", 0.4921, 0.9887, 0.9599], ["Al", 0.7674, 0.7728, 0.7445], ["O", 0.3059, 0.6883, 0.9601], ["Al", 0.199, 0.62, 0.7833], ["O", 0.4019, 0.128, 0.8264], ["O", 0.7734, 0.7715, 0.7051], ["O", 0.1114, 0.3028, 0.6603], ["O", 0.9378, 0.8956, 0.7558], ["Al", 0.4137, 0.616, 0.6778], ["O", 0.497, 0.4968, 0.9622], ["Al", 0.5299, 0.365, 0.8825], ["O", 0.9666, 0.3136, 0.7061], ["Zr", 0.9998, 0.2776, 0.7481], ["O", 0.597, 0.7573, 0.6626], ["O", 0.3546, 0.168, 0.9629], ["O", 0.5262, 0.188, 0.7585], ["Zr", 0.0358, 0.0077, 0.8806], ["O", 0.5442, 0.2105, 0.8809], ["O", 0.8395, 0.667, 0.9594], ["Al", 0.025, 0.5792, 0.8373], ["O", 0.1887, 0.9723, 0.8696], ["Al", 0.6418, 0.3787, 0.6937], ["O", 0.5695, 0.0107, 0.726], ["O", 0.2893, 0.8884, 0.7095], ["Al", 0.6798, 0.0454, 0.7911], ["O", 0.6229, 0.7978, 0.7423], ["O", 0.3972, 0.6144, 0.8657], ["O", 0.1457, 0.5521, 0.8579], ["Al", 0.2135, 0.0226, 0.9421], ["O", 0.4852, 0.3538, 0.7118], ["O", 0.5129, 0.8974, 0.7838], ["Al", 0.9381, 0.5775, 0.6799], ["O", 0.8076, 0.169, 0.6585], ["O", 0.7206, 0.9436, 0.8126], ["Al", 0.3552, 0.8328, 0.6784], ["Al", 0.7949, 0.8603, 0.8312], ["O", 0.6637, 0.5417, 0.8741], ["O", 0.066, 0.1572, 0.7072], ["Al", 0.3843, 0.3359, 0.9478], ["Al", 0.8447, 0.5469, 0.745], ["O", 0.4088, 0.3964, 0.8632], ["Zr", 0.4965, 0.7737, 0.8228], ["O", 0.4538, 0.7659, 0.7031], ["O", 0.379, 0.2727, 0.7785], ["O", 0.6699, 0.0909, 0.9172], ["Zr", 0.3809, 0.0295, 0.8626], ["O", 0.9895, 0.4813, 0.6573], ["O", 0.2653, 0.4766, 0.7001], ["O", 0.7329, 0.8683, 0.9553], ["O", 0.7933, 0.1462, 0.7612], ["O", 0.9649, 0.9688, 0.8405], ["Al", 0.337, 0.8564, 0.9407], ["Al", 0.8417, 0.5114, 0.9453], ["Zr", 0.0678, 0.2328, 0.9259], ["O", 0.8174, 0.7382, 0.8082], ["O", 0.6708, 0.2411, 0.7036], ["O", 0.1007, 0.1743, 0.7618], ["O", 0.4226, 0.4688, 0.6613], ["Al", 0.6597, 0.0872, 0.6871], ["Al", 0.7799, 0.3561, 0.7992], ["O", 0.7284, 0.6051, 0.7593], ["Zr", 0.2207, 0.3954, 0.8541], ["O", 0.0077, 0.5322, 0.9587]]}, "definitions": "The barrier for holes is the channel's valence edge less the insulator's, and that for electrons is the insulator's conduction edge less the channel's. By our own rule, the glass's valence edge passes over one filled level for every 20 anions, which in oxides usually puts it 0.2 to 0.7 eV under the highest, and with nitrogen can put it further. Its conduction edge passes over up to as many empty levels that are spread over fewer than ten atoms.", "run_times": ["r²SCAN and HSE06 on the channel's crystal (4 atoms): 11 s on 16 vCPUs (Intel Xeon).", "melt, quench and vibrations of the glass with PET-MAD, 6 runs (117 atoms): 1,742 to 2,036 s each on 4 vCPUs (AMD EPYC).", "r²SCAN relaxation of the glass in the DFT code, 6 runs (117 atoms): 76 to 155 s each on 16 vCPUs (AMD EPYC).", "levels of the glass in the DFT code, once with HSE06 and twice with dielectric-dependent PBE0, 6 runs (117 atoms): 183 to 351 s each on 16 vCPUs (AMD EPYC, Intel Xeon).", "melt and quench of the insulator on the channel with PET-MAD, 10 runs (294 atoms): 998 to 1,657 s each on 16 vCPUs (AMD EPYC, Intel Xeon).", "r²SCAN relaxation of the stack in the DFT code, 10 runs (384 atoms): 282 to 638 s each on 16 vCPUs (AMD EPYC, Intel Xeon)."]}